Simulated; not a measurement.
{"formula": "C10H10F6O", "space_group": "P-1", "property": "relaxed structure and formation energy", "method": {"name": "r²SCAN+rVV10", "program": "dft", "known_error": "On molecular and organic crystals with hydrogen in our tests, none with a Hubbard U, it put 14 formation energies 0.1 eV per atom below their measured enthalpies, and made volumes 5% too small, on average. Its competing phases and elements may have used any of our builds. Put on one zero, their energies agreed within 0.13 meV per atom in nine of ten, but about one magnetic run in fifty ended in another state."}, "notes": ["The hull is built from a list of measured and predicted phases of these elements, in the same method. Most of those were relaxed by a learned potential and then loosely by DFT, which in a few left the potential's cell as it was.", "The formation energy leaves out zero-point energy, which matters with so much hydrogen.", "The cohesive energy is relative to free atoms, and not to free molecules.", "An organic compound can lie far above the hull and still keep, since its bonds change only over high barriers.", "The groups are judged by their atoms' distances, and leave out bonds to metals.", "A label such as C1 counts that element's sites, in the structure's order.", "The formation energy is relative to graphite, H₂ molecules, O₂ molecules and F₂ molecules.", "Our list of phases has no other structure of this formula, so none was compared.", "In a crystal of molecules, the gap in r²SCAN+rVV10 was typically 35 to 45% narrower than by G₀W₀ in our tests."], "structure": {"cell": {"a": 5.923, "b": 7.733, "c": 10.995, "alpha": 80.12, "beta": 86.78, "gamma": 79.45}, "sites": [["C", "2i", 0.02, 0.24, 0.3766], ["C", "2i", 0.0301, 0.0551, 0.3425], ["C", "2i", 0.065, 0.045, 0.205], ["C", "2i", 0.1317, 0.8505, 0.8775], ["C", "2i", 0.1515, 0.6551, 0.8819], ["C", "2i", 0.2187, 0.6552, 0.6124], ["C", "2i", 0.2421, 0.4541, 0.6124], ["C", "2i", 0.3439, 0.5429, 0.865], ["C", "2i", 0.3575, 0.3551, 0.8446], ["C", "2i", 0.4067, 0.334, 0.7073], ["H", "2i", -0.0048, 0.5989, 0.8942], ["H", "2i", 0.0877, 0.2262, 0.4694], ["H", "2i", 0.087, 0.905, 0.1946], ["H", "2i", 0.0972, 0.8803, 0.9712], ["H", "2i", 0.1303, 0.3192, 0.317], ["H", "2i", 0.1277, 0.9934, 0.6235], ["H", "2i", 0.1723, 0.9646, 0.3913], ["H", "2i", 0.2256, 0.0905, 0.171], ["H", "2i", 0.2943, 0.8928, 0.8459], ["H", "2i", 0.3129, 0.4269, 0.5218], ["O", "2i", 0.3909, 0.721, 0.5918], ["F", "2i", 0.0315, 0.3992, 0.6313], ["F", "2i", 0.156, 0.2992, 0.8799], ["F", "2i", 0.3782, 0.6352, 0.3226], ["F", "2i", 0.4035, 0.1614, 0.6983], ["F", "2i", 0.4494, 0.4056, 0.1511], ["F", "2i", 0.4737, 0.7578, 0.0881]], "relaxed_in": "r²SCAN+rVV10", "before_relaxation": {"source": "a measured one from the Crystallography Open Database", "space_group": "P-1", "cell": {"a": 5.996, "b": 8.007, "c": 11.386, "alpha": 80.9, "beta": 87.03, "gamma": 78.66}, "sites": [["C", "2i", 0.0142, 0.2401, 0.3765], ["C", "2i", 0.019, 0.0639, 0.3396], ["C", "2i", 0.0609, 0.0556, 0.2069], ["C", "2i", 0.1277, 0.842, 0.8755], ["C", "2i", 0.1488, 0.6526, 0.8774], ["C", "2i", 0.2201, 0.6519, 0.6135], ["C", "2i", 0.2412, 0.4573, 0.6148], ["C", "2i", 0.3385, 0.5438, 0.861], ["C", "2i", 0.3554, 0.3636, 0.8385], ["C", "2i", 0.4018, 0.3411, 0.7069], ["H", "2i", 0.005, 0.607, 0.8853], ["H", "2i", 0.07, 0.226, 0.4535], ["H", "2i", 0.08, 0.939, 0.1954], ["H", "2i", 0.096, 0.866, 0.959], ["H", "2i", 0.116, 0.306, 0.325], ["H", "2i", 0.121, 0.982, 0.6339], ["H", "2i", 0.145, 0.975, 0.3846], ["H", "2i", 0.203, 0.093, 0.1821], ["H", "2i", 0.279, 0.878, 0.8501], ["H", "2i", 0.302, 0.427, 0.5364], ["O", "2i", 0.3919, 0.7103, 0.5941], ["F", "2i", 0.0313, 0.4095, 0.633], ["F", "2i", 0.1578, 0.31, 0.8725], ["F", "2i", 0.3847, 0.6337, 0.322], ["F", "2i", 0.3989, 0.1745, 0.6979], ["F", "2i", 0.4568, 0.4084, 0.1524], ["F", "2i", 0.4771, 0.7455, 0.0969]]}}, "values": {"formation_energy_eV_per_atom": -0.617, "energy_above_hull_meV_per_atom": 284, "cohesive_energy_eV_per_atom": 4.64, "band_gap_eV": 4.16, "gap_is_direct": false, "least_direct_gap_eV": 4.19, "density_g_per_cm3": 1.77, "volume_Å3_per_atom": 9.03, "magnetic_order": "none", "covalent_groups_of_non_metals_per_formula_unit": {"C10H10F6O": 1}, "dimensions_of_bonding": 0, "is_polar": false, "nearest_neighbours_Å": {"C–H": 1.08, "C–O": 1.21, "C–C": 1.32, "C–F": 1.35}, "neighbours": {"C1, C2, C3 and C4": "2 H at 1.09 to 1.10 Å (104 to 107° apart) and 2 C at 1.49 to 1.53 Å (C–C–C 111 to 115°)", "C5": "1 H at 1.08 Å and 2 C at 1.32 and 1.49 Å (C–C–C 126°)", "C6": "1 O at 1.21 Å and 2 C at 1.50 and 1.54 Å", "C7": "1 H at 1.10 Å, 1 F at 1.38 Å and 2 C at 1.53 and 1.54 Å", "C8": "2 C at 1.32 and 1.49 Å and 1 F at 1.35 Å", "C9 and C10": "2 F at 1.35 to 1.36 Å and 2 C at 1.49 to 1.55 Å", "H1, H2, H3, H4, H5, H6, H7, H8, H9 and H10": "1 C at 1.08 to 1.10 Å", "O": "1 C at 1.21 Å", "F1, F2, F3, F4, F5 and F6": "1 C at 1.35 to 1.38 Å"}, "lowest_mixture_of_other_formulas": [{"formula": "(H3O)(HF)3F", "space_group": "P-1", "share_of_atoms": 0.407, "formation_energy_eV_per_atom": -1.541, "structure_is_from": "the Materials Project"}, {"formula": "C", "share_of_atoms": 0.352}, {"formula": "HF", "space_group": "Cmc2_1", "share_of_atoms": 0.148, "formation_energy_eV_per_atom": -1.678, "structure_is_from": "our own calculations"}, {"formula": "CH4", "space_group": "I-43m", "share_of_atoms": 0.093, "formation_energy_eV_per_atom": -0.258, "structure_is_from": "the Materials Project"}], "energy_above_that_mixture_meV_per_atom": 284}, "measured": ["Measured at 150 K: a = 5.996 Å, b = 8.007 Å, c = 11.386 Å, α = 80.90°, β = 87.03° and γ = 78.66° (DiMartino et al., Organic & Biomolecular Chemistry, 2003; COD 7151585). The relaxed volume is 7.8% smaller. In the measured cell, the relaxed fractional coordinates put every atom but H within 0.13 Å of its measured place, and every H within 0.27 Å. A measured place of H is often rough, above all where it was found with X-rays, which hardly see H and put it too near the atom that it is bonded to."], "notes_on_the_results": {"notes": ["DFT reaches this structure both by itself and after a learned potential has taken the relaxation's first steps. No distortion of lower symmetry was looked for, except any that an order of spins or orbitals brings, so the crystal may be unstable against one.", "Its volume ends 8% smaller than in the measured structure from which it began. The calculation leaves out thermal and zero-point expansion.", "The strongest bonds, judged by their lengths, form separate C₁₀H₁₀OF₆ groups, and the shortest contact between those is H–H at 2.17 Å. Between atoms other than H it is F–F at 2.50 Å.", "No moments survive from a start with parallel spins.", "The band gap is indirect, from a point near k = (−0.17, 0.22, 0.46) to Γ. The least direct gap lies at Γ. Here k is in the reciprocal axes of the conventional cell."]}, "run_times": {"relaxation_and_ground_state": ["The learned potential PET-MAD, first guess at the structure, which DFT may not use (54 atoms): 40 s on 4 vCPUs (AMD EPYC).", "r²SCAN+rVV10 single point, 2 runs (54 atoms, 24 k-points, spin-polarised): 8 to 13 s each on 16 vCPUs (AMD EPYC).", "r²SCAN+rVV10 relaxation, 4 runs (54 atoms): from 15 s (18 k-points, 7 steps) to 44 s (18 k-points, 12 steps) on 16 vCPUs, summing to 2.0 min.", "r²SCAN+rVV10 single point with band energies, 2 runs (54 atoms, 24 k-points): 15 s (bands at 38 k-points) and 22 s (bands at 87 k-points) on 16 vCPUs (AMD EPYC).", "Together these used 50 vCPU-minutes."]}}